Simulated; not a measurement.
{"formula": "Mn5Ti(PO4)6", "space_group": "P1", "property": "effective masses", "method": {"name": "r²SCAN+U without spin–orbit coupling or phonons, as the bare bands' conductivity masses, averaged over each edge's carriers at 300 K", "program": "The DFT code and BoltzTraP2 26.3.1"}, "notes": ["A carrier's mass is the harmonic mean over directions.", "The distance to the next band is the least at one k-point, among the states within 0.1 eV of the edge.", "A density-of-states mass is that of one band with both spins which would hold as many carriers.", "The moments are held in their order, which a real crystal may have lost at 300 K. Another order, even of nearly the same energy, can halve or double a heavy mass.", "These masses can depend strongly on the U, and with the same U two codes differed by a quarter in one of our tests. Real carriers in such a crystal may hop as small polarons, which are left out.", "Coordinates of k are in the reciprocal axes of the conventional cell.", "The remaining notes are on the crystal's structure and ground state.", "In our tests on oxides of divalent Mn or Ni, the gap in r²SCAN with a U was mostly too narrow, by up to 1.8 eV.", "r²SCAN+U can choose the wrong magnetic order, or give one to a crystal that really has none.", "With a U, an order of the d orbitals can distort a crystal far more than it really does."], "caution": "Some of these results are doubtful; see the notes after them.", "structure": {"cell": {"a": 8.373, "b": 8.446, "c": 8.545, "alpha": 119.58, "beta": 118.69, "gamma": 90}, "sites": [["Mn", "1a", 0, 0, 0], ["Mn", "1a", 0.0652, 0.3504, 0.7041], ["Mn", "1a", 0.4298, 0.1433, 0.2924], ["Mn", "1a", 0.4994, 0.4967, 0.994], ["Mn", "1a", 0.5687, 0.8532, 0.7124], ["Ti", "1a", 0.9336, 0.6379, 0.2864], ["P", "1a", 0.241, 0.7403, 0.78], ["P", "1a", 0.2524, 0.0391, 0.5031], ["P", "1a", 0.267, 0.4626, 0.2202], ["P", "1a", 0.7413, 0.2386, 0.1962], ["P", "1a", 0.7455, 0.9572, 0.4983], ["P", "1a", 0.7487, 0.5419, 0.7929], ["O", "1a", 0.0711, 0.667, 0.5518], ["O", "1a", 0.0732, 0.8801, 0.3917], ["O", "1a", 0.0784, 0.5039, 0.1877], ["O", "1a", 0.2073, 0.8984, 0.9403], ["O", "1a", 0.2361, 0.0475, 0.32], ["O", "1a", 0.2424, 0.268, 0.1962], ["O", "1a", 0.2584, 0.5739, 0.811], ["O", "1a", 0.2614, 0.2327, 0.6757], ["O", "1a", 0.2918, 0.4455, 0.0486], ["O", "1a", 0.4306, 0.8069, 0.8115], ["O", "1a", 0.4346, 0.0013, 0.6258], ["O", "1a", 0.4389, 0.6224, 0.4413], ["O", "1a", 0.5571, 0.1875, 0.1779], ["O", "1a", 0.5636, 0.9874, 0.3662], ["O", "1a", 0.5684, 0.3861, 0.5947], ["O", "1a", 0.7346, 0.4059, 0.1647], ["O", "1a", 0.7429, 0.7611, 0.3341], ["O", "1a", 0.7478, 0.577, 0.9894], ["O", "1a", 0.7499, 0.0717, 0.007], ["O", "1a", 0.7535, 0.94, 0.6754], ["O", "1a", 0.76, 0.7385, 0.8157], ["O", "1a", 0.9229, 0.2851, 0.3974], ["O", "1a", 0.9279, 0.1181, 0.6262], ["O", "1a", 0.9342, 0.5078, 0.813]], "relaxed_in": "r²SCAN+U (U = 1.7 eV on Mn and 1.4 eV on Ti)", "starting_structure": "a calculated one from the Materials Project"}, "values": {"electron_mass_mₑ": 1.3, "electron_masses_by_direction_mₑ": {"at 3° from [110]": 0.84, "at 4° from [1−10]": 0.92, "at 3° from the normal to the ab plane": 27}, "electron_density_of_states_mass_mₑ": 1.4, "effective_density_of_conduction_states_at_300_K_per_cm3": 4.3e+19, "conduction_bottom_at": "zone-boundary point k = (0, 0, 0.5)", "distance_to_the_next_conduction_band_of_its_spin_eV": 0.2, "distance_to_the_conduction_bottom_of_the_other_spin_eV": 0.78, "hole_mass_mₑ": 3.3, "hole_masses_by_direction_mₑ": {"at 17° from [101]": 1.5, "at 6° from [1−1−1]": 6.6, "at 18° from [110]": 12}, "hole_density_of_states_mass_mₑ": 2.3, "effective_density_of_valence_states_at_300_K_per_cm3": 9e+19, "valence_top_at": "zone-boundary point k = (0.5, 0, 0)", "distance_to_the_next_valence_band_of_its_spin_eV": 0.24, "distance_to_the_valence_top_of_the_other_spin_eV": 0.15}, "ground_state": {"method": "r²SCAN+U", "program": "dft", "energy_above_hull_meV_per_atom": 37, "magnetic_order": "ferrimagnetic"}, "notes_on_the_results": {"notes": ["The gap of these bands, 0.72 eV, is well under HSE06's, 1.92, but HSE06 can overstate the gaps of such compounds, so either may be the nearer.", "The remaining notes are on the crystal's structure and ground state.", "The crystal's relaxation began in space group R3 with 36 atoms in the primitive cell, and didn't keep that symmetry."], "on_the_method": {"known_error": "We have no test on magnets or on bands as narrow as its holes', whose masses depend strongly on the functional and the U, and whose real carriers often hop as small polarons."}}, "run_times": {"this_property": ["r²SCAN+U single point with band energies, 7 runs (36 atoms, 144 k-points, spin-polarised): from 3.1 min (bands at 160 k-points) to 7.7 min (bands at 298 k-points) on 16 vCPUs (AMD EPYC), summing to 33 min.", "BoltzTraP2, band interpolation and Boltzmann transport (36 atoms, 6 bands, 585 irreducible k-points): 5 s on 4 vCPUs (Intel Xeon).", "Together these used 8.7 vCPU-hours."]}}